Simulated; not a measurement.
{"formula": "KAgMgCl6", "space_group": "C2", "property": "orbital make-up of the electronic states", "method": {"name": "r²SCAN+rVV10, with Löwdin's projections of the states", "program": "our DFT code", "known_error": "In our tests on 61 crystals, our DFT code and VASP agreed within 0.05 eV on a centre and 1 point on a share nine times in ten, but another choice of orbitals often changes a share by 10 to 60% of itself, and typically moves a centre by 0.1 eV, or by 0.3 for an early metal's d and 0.7 for a metal's p."}, "notes": ["Our DFT code projects the states on free atoms' orbitals, made orthogonal by Löwdin's method, and our own script averages over energy, so counts and shares are approximate.", "A shell's centre is the mean energy of the middle 80% of its filled states, over all its element's atoms, and its marks are the means around their 10% and 90% points. Its count includes its share of the bonds, so a formally empty shell has one too.", "Energies are from the valence-band top, and states are counted down to −12 eV, or −17 for K 3p and Cl 3p. A shell may have gaps between its marks, so its centre is a mean and needn't be a level. Weight in a distant band can pull a mark far out, and the centre too.", "The shares of the highest filled and the lowest empty state are means over any states that are degenerate with them. Those within 0.3 eV can differ, since a flatter band nearby can outweigh that state.", "The rest of the states lies in shells that aren't named, such as most elements' outer s, or in no orbital, as between the atoms. Most metals' empty p shells aren't projected on, so their neighbours' counts and shares take in part of that weight."], "caution": "The crystal's structure or ground state is in some doubt; see the notes after the results.", "structure": {"cell": {"a": 6.871, "b": 10.385, "c": 6.87, "beta": 95.68}, "sites": [["K", "2a", 0, 0, 0], ["Ag", "2b", 0, 0.3158, 0.5], ["Mg", "2b", 0, 0.6714, 0.5], ["Cl", "4c", 0.1289, 0.481, 0.7057], ["Cl", "4c", 0.1767, 0.7928, 0.7505], ["Cl", "4c", 0.1877, 0.1606, 0.6842]], "relaxed_in": "r²SCAN+rVV10", "starting_structure": "a calculated one from the Alexandria database"}, "values": {"filled_shells": {"K 3p": {"electrons_per_atom": 6.0, "centre_eV": -11.49, "lower_mark_eV": -11.5, "upper_mark_eV": -11.5}, "Ag 4d": {"electrons_per_atom": 9.3, "centre_eV": -4.06, "lower_mark_eV": -5.4, "upper_mark_eV": -1.7}, "Cl 3p": {"electrons_per_atom": 5.6, "centre_eV": -1.73, "lower_mark_eV": -3.9, "upper_mark_eV": -0.5}}, "shares_within_0.3_eV_of_the_valence_band_top_percent": {"Cl 3p": 86, "Ag 4d": 13, "the rest": 1}, "shares_within_0.3_eV_of_the_conduction_band_bottom_percent": {"Cl 3p": 72, "Ag 4d": 26, "the rest": 2}, "shares_of_the_highest_filled_state_percent": {"Cl 3p": 87, "Ag 4d": 12, "the rest": 1}, "shares_of_the_lowest_empty_state_percent": {"Cl 3p": 70, "Ag 4d": 27, "the rest": 3}}, "ground_state": {"method": "r²SCAN+rVV10", "program": "our DFT code", "energy_above_hull_meV_per_atom": 84, "magnetic_order": "none"}, "notes_on_the_results": {"notes": ["The highest energy at which K 3p holds most of the states is −11.45 eV, and the next band begins 5.85 eV above that.", "The remaining notes are on the crystal's structure and ground state.", "At its size, the gap in r²SCAN+rVV10 is typically 20 to 40% too narrow, by our tests, and can be under half the real one."]}, "run_times": {"this_property": ["Our DFT code, r²SCAN+rVV10 single point with density of states (9 atoms, 5×5×5 k-mesh, 800-point k-mesh for the density of states): 20 s on 16 vCPUs (AMD EPYC)."]}}